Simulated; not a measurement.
{"material": "amorphous Al₀.₇Mg₀.₃O₁.₃₅ on GaN", "family": "amorphous insulators on GaN and silicon carbide", "design": {"channel": "GaN", "host": "Al", "guest": "Mg", "share": 0.3, "nitrogen": 0}, "what": "one periodic stack of amorphous Al₀.₇Mg₀.₃O₁.₃₅ and GaN(0001), with two interfaces", "formula": "Al40Ga120Mg17H18N120O86", "method": "Quenched from the melt with the learned potential PET-MAD, and partly relaxed in r²SCAN with the channel's inner planes held. The barriers use this stack's line-up, HSE06 edges for the channel, and dielectric-dependent PBE0 edges for the vibrating glass. The channel is two mirrored halves, whose backs are capped with hydrogen and face each other across a gap.", "check_against_measurements": {"summary": "Barriers for holes were compared with 18 photoemission values from three groups, mostly of simple oxides on GaN. A change of insulator within one group's values was 0.63 eV off, against 1.03 eV for predicting no change, but among the metal oxides alone it was hardly better than predicting no change. Barriers for electrons failed the same check (1.6 eV off, no better than no change), and oxynitrides, the interface's own dipole and the other properties are unchecked.", "properties": {"barrier for holes": {"bar": "missed, with an error in a change of 0.63 eV, where 0.5 was allowed and predicting no change gives 1.03", "least_change_taken_as_resolved": "0.65 eV"}}, "failed": {"barrier for electrons": "an error in a change of 1.63 eV, against a bar of 0.50 and 1.60 for predicting no change"}}, "known_limit": "Against 12 measured cases on GaN and SiC, ten of this method's conduction edges were within about 0.8 eV, as often high as low. MgO's was about 3 eV too low, and that of an oxide of Al and Ti 1.5 eV too high. So a change in the barrier for electrons between insulators was no better than predicting none.", "caveats": ["By our own rule, a cell is partly crystallised if its cations' strongest Bragg peak is over half a perfect crystal's. Glassy ones have 0.15 to 0.4 of it, and some lie between.", "The hybrid's gaps of these glasses can miss those of real films by about 2 eV either way. Silica's is 9.9 eV against a measured 8.9 (Afanas'ev and Stesmans, 2000), and MgO's barriers on GaN are 2.3 eV for holes and 0.1 for electrons, against a measured 1.2 and 2.8 (Supardan and colleagues, 2019)."], "against_photoemission": "This very pair wasn't compared. In the check's Al₂O₃ on GaN, the insulator's conduction edge over the channel's valence edge is 0.13 eV above the median of 3 series of measurements (whose values span 0.8 eV), and the barrier for holes is within 0.1 eV of the median of 2 series of measurements (whose values span 0.8 eV). This design may miss by another amount.", "quench_ps": 13.8, "partly_crystallised": false, "strongest_bragg_peak_of_the_cations": 0.19, "barriers_ev": {"electrons": 1.74, "holes": 2.062}, "r2scan_gap_at_one_k_point_ev": 2.431, "largest_force_left_ev_angstrom": 0.055, "structure_from_learned_potential": {"lattice_angstrom": [[9.567, 5.524, 0.0], [-9.567, 5.524, 0.0], [0.0, 0.0, 46.977]], "sites_fractional": [["Ga", 0.0021, 0.4958, 0.6015], ["Ga", 0.1693, 0.8307, 0.5965], ["Ga", 0.9917, 0.991, 0.5982], ["Ga", 0.1707, 0.3345, 0.5995], ["Ga", 0.3355, 0.6683, 0.5954], ["Ga", 0.333, 0.1689, 0.5964], ["Ga", 0.5044, 0.5002, 0.5946], ["Ga", 0.6665, 0.8333, 0.5958], ["Ga", 0.5008, 0.0039, 0.5944], ["Ga", 0.669, 0.3366, 0.5967], ["Ga", 0.8355, 0.6641, 0.5964], ["Ga", 0.8377, 0.166, 0.5975], ["N", 0.165, 0.6614, 0.5842], ["N", 0.3328, 0.0009, 0.5826], ["N", 0.161, 0.1627, 0.5851], ["N", 0.3366, 0.5016, 0.5831], ["N", 0.4998, 0.8356, 0.5826], ["N", 0.5006, 0.3326, 0.5825], ["N", 0.6701, 0.669, 0.5828], ["N", 0.832, 0.9997, 0.5826], ["N", 0.6709, 0.1691, 0.5839], ["N", 0.8401, 0.4992, 0.5838], ["N", 0.003, 0.8314, 0.5839], ["N", 0.0036, 0.3334, 0.5851], ["Ga", 0.1653, 0.665, 0.5423], ["Ga", 0.3327, 0.0001, 0.5414], ["Ga", 0.1652, 0.1662, 0.5428], ["Ga", 0.3331, 0.4995, 0.5418], ["Ga", 0.5, 0.8334, 0.5413], ["Ga", 0.5002, 0.3328, 0.5414], ["Ga", 0.6675, 0.6674, 0.5415], ["Ga", 0.8337, 0.0005, 0.5417], ["Ga", 0.6681, 0.1676, 0.542], ["Ga", 0.8353, 0.4999, 0.5424], ["Ga", 0.0005, 0.8335, 0.5422], ["Ga", 0.0009, 0.3341, 0.543], ["N", 0.0, 0.5, 0.5283], ["N", 0.1667, 0.8333, 0.5283], ["N", 0.0, 0.0, 0.5283], ["N", 0.1667, 0.3333, 0.5283], ["N", 0.3333, 0.6667, 0.5283], ["N", 0.3333, 0.1667, 0.5283], ["N", 0.5, 0.5, 0.5283], ["N", 0.6667, 0.8333, 0.5283], ["N", 0.5, 0.0, 0.5283], ["N", 0.6667, 0.3333, 0.5283], ["N", 0.8333, 0.6667, 0.5283], ["N", 0.8333, 0.1667, 0.5283], ["Ga", 0.0, 0.5, 0.4867], ["Ga", 0.1667, 0.8333, 0.4867], ["Ga", 0.0, 0.0, 0.4867], ["Ga", 0.1667, 0.3333, 0.4867], ["Ga", 0.3333, 0.6667, 0.4867], ["Ga", 0.3333, 0.1667, 0.4867], ["Ga", 0.5, 0.5, 0.4867], ["Ga", 0.6667, 0.8333, 0.4867], ["Ga", 0.5, 0.0, 0.4867], ["Ga", 0.6667, 0.3333, 0.4867], ["Ga", 0.8333, 0.6667, 0.4867], ["Ga", 0.8333, 0.1667, 0.4867], ["N", 0.1667, 0.6667, 0.4731], ["N", 0.3333, 1.0, 0.4731], ["N", 0.1667, 0.1667, 0.4731], ["N", 0.3333, 0.5, 0.4731], ["N", 0.5, 0.8333, 0.4731], ["N", 0.5, 0.3333, 0.4731], ["N", 0.6667, 0.6667, 0.4731], ["N", 0.8333, 1.0, 0.4731], ["N", 0.6667, 0.1667, 0.4731], ["N", 0.8333, 0.5, 0.4731], ["N", 0.0, 0.8333, 0.4731], ["N", 1.0, 0.3333, 0.4731], ["Ga", 0.1667, 0.6667, 0.4314], ["Ga", 0.3333, 1.0, 0.4314], ["Ga", 0.1667, 0.1667, 0.4314], ["Ga", 0.3333, 0.5, 0.4314], ["Ga", 0.5, 0.8333, 0.4314], ["Ga", 0.5, 0.3333, 0.4314], ["Ga", 0.6667, 0.6667, 0.4314], ["Ga", 0.8333, 1.0, 0.4314], ["Ga", 0.6667, 0.1667, 0.4314], ["Ga", 0.8333, 0.5, 0.4314], ["Ga", 0.0, 0.8333, 0.4314], ["Ga", 1.0, 0.3333, 0.4314], ["N", 0.0, 0.5, 0.4178], ["N", 0.1667, 0.8333, 0.4178], ["N", 0.0, 0.0, 0.4178], ["N", 0.1667, 0.3333, 0.4178], ["N", 0.3333, 0.6667, 0.4178], ["N", 0.3333, 0.1667, 0.4178], ["N", 0.5, 0.5, 0.4178], ["N", 0.6667, 0.8333, 0.4178], ["N", 0.5, 0.0, 0.4178], ["N", 0.6667, 0.3333, 0.4178], ["N", 0.8333, 0.6667, 0.4178], ["N", 0.8333, 0.1667, 0.4178], ["Ga", 0.0, 0.5, 0.3761], ["Ga", 0.1667, 0.8333, 0.3761], ["Ga", 0.0, 0.0, 0.3761], ["Ga", 0.1667, 0.3333, 0.3761], ["Ga", 0.3333, 0.6667, 0.3761], ["Ga", 0.3333, 0.1667, 0.3761], ["Ga", 0.5, 0.5, 0.3761], ["Ga", 0.6667, 0.8333, 0.3761], ["Ga", 0.5, 0.0, 0.3761], ["Ga", 0.6667, 0.3333, 0.3761], ["Ga", 0.8333, 0.6667, 0.3761], ["Ga", 0.8333, 0.1667, 0.3761], ["N", 0.1667, 0.6667, 0.3625], ["N", 0.3333, 1.0, 0.3625], ["N", 0.1667, 0.1667, 0.3625], ["N", 0.3333, 0.5, 0.3625], ["N", 0.5, 0.8333, 0.3625], ["N", 0.5, 0.3333, 0.3625], ["N", 0.6667, 0.6667, 0.3625], ["N", 0.8333, 1.0, 0.3625], ["N", 0.6667, 0.1667, 0.3625], ["N", 0.8333, 0.5, 0.3625], ["N", 0.0, 0.8333, 0.3625], ["N", 1.0, 0.3333, 0.3625], ["H", 0.3333, 1.0, 0.3408], ["H", 0.1667, 0.1667, 0.3408], ["H", 0.3333, 0.5, 0.3408], ["H", 0.5, 0.8333, 0.3408], ["H", 0.6667, 0.6667, 0.3408], ["H", 0.6667, 0.1667, 0.3408], ["H", 0.8333, 0.5, 0.3408], ["H", 0.0, 0.8333, 0.3408], ["H", 1.0, 0.3333, 0.3408], ["Ga", 0.0076, 0.5055, 0.0024], ["Ga", 0.1705, 0.8311, 0.9962], ["Ga", 0.0044, 0.0015, 0.9974], ["Ga", 0.166, 0.3335, 0.9995], ["Ga", 0.3399, 0.67, 0.0024], ["Ga", 0.334, 0.1691, 0.9987], ["Ga", 0.5071, 0.5015, 0.9977], ["Ga", 0.6712, 0.8346, 0.0017], ["Ga", 0.5027, 0.0007, 0.0025], ["Ga", 0.6662, 0.3307, 0.0023], ["Ga", 0.8366, 0.6695, 0.9984], ["Ga", 0.835, 0.1675, 0.0023], ["N", 0.173, 0.6709, 0.015], ["N", 0.3336, 0.0015, 0.012], ["N", 0.1669, 0.1673, 0.0128], ["N", 0.3366, 0.4981, 0.012], ["N", 0.5053, 0.8354, 0.0155], ["N", 0.4992, 0.3336, 0.0138], ["N", 0.6691, 0.6664, 0.0137], ["N", 0.84, 0.0022, 0.0133], ["N", 0.6694, 0.166, 0.0158], ["N", 0.8359, 0.5018, 0.0127], ["N", 0.0052, 0.8357, 0.0117], ["N", 0.0024, 0.3345, 0.0146], ["Ga", 0.1678, 0.6684, 0.0557], ["Ga", 0.3322, 0.9999, 0.0544], ["Ga", 0.1664, 0.1662, 0.0546], ["Ga", 0.3341, 0.4991, 0.0546], ["Ga", 0.5009, 0.8337, 0.0563], ["Ga", 0.4989, 0.3333, 0.0551], ["Ga", 0.6667, 0.6658, 0.055], ["Ga", 0.835, 0.0001, 0.0552], ["Ga", 0.667, 0.1665, 0.0564], ["Ga", 0.8337, 0.501, 0.055], ["Ga", 0.0012, 0.8339, 0.0539], ["Ga", 0.0009, 0.3335, 0.0558], ["N", 0.0, 0.5, 0.0689], ["N", 0.1667, 0.8333, 0.0689], ["N", 0.0, 0.0, 0.0689], ["N", 0.1667, 0.3333, 0.0689], ["N", 0.3333, 0.6667, 0.0689], ["N", 0.3333, 0.1667, 0.0689], ["N", 0.5, 0.5, 0.0689], ["N", 0.6667, 0.8333, 0.0689], ["N", 0.5, 0.0, 0.0689], ["N", 0.6667, 0.3333, 0.0689], ["N", 0.8333, 0.6667, 0.0689], ["N", 0.8333, 0.1667, 0.0689], ["Ga", 0.0, 0.5, 0.1106], ["Ga", 0.1667, 0.8333, 0.1106], ["Ga", 0.0, 0.0, 0.1106], ["Ga", 0.1667, 0.3333, 0.1106], ["Ga", 0.3333, 0.6667, 0.1106], ["Ga", 0.3333, 0.1667, 0.1106], ["Ga", 0.5, 0.5, 0.1106], ["Ga", 0.6667, 0.8333, 0.1106], ["Ga", 0.5, 0.0, 0.1106], ["Ga", 0.6667, 0.3333, 0.1106], ["Ga", 0.8333, 0.6667, 0.1106], ["Ga", 0.8333, 0.1667, 0.1106], ["N", 0.1667, 0.6667, 0.1242], ["N", 0.3333, 1.0, 0.1242], ["N", 0.1667, 0.1667, 0.1242], ["N", 0.3333, 0.5, 0.1242], ["N", 0.5, 0.8333, 0.1242], ["N", 0.5, 0.3333, 0.1242], ["N", 0.6667, 0.6667, 0.1242], ["N", 0.8333, 1.0, 0.1242], ["N", 0.6667, 0.1667, 0.1242], ["N", 0.8333, 0.5, 0.1242], ["N", 0.0, 0.8333, 0.1242], ["N", 1.0, 0.3333, 0.1242], ["Ga", 0.1667, 0.6667, 0.1659], ["Ga", 0.3333, 1.0, 0.1659], ["Ga", 0.1667, 0.1667, 0.1659], ["Ga", 0.3333, 0.5, 0.1659], ["Ga", 0.5, 0.8333, 0.1659], ["Ga", 0.5, 0.3333, 0.1659], ["Ga", 0.6667, 0.6667, 0.1659], ["Ga", 0.8333, 1.0, 0.1659], ["Ga", 0.6667, 0.1667, 0.1659], ["Ga", 0.8333, 0.5, 0.1659], ["Ga", 0.0, 0.8333, 0.1659], ["Ga", 1.0, 0.3333, 0.1659], ["N", 0.0, 0.5, 0.1795], ["N", 0.1667, 0.8333, 0.1795], ["N", 0.0, 0.0, 0.1795], ["N", 0.1667, 0.3333, 0.1795], ["N", 0.3333, 0.6667, 0.1795], ["N", 0.3333, 0.1667, 0.1795], ["N", 0.5, 0.5, 0.1795], ["N", 0.6667, 0.8333, 0.1795], ["N", 0.5, 0.0, 0.1795], ["N", 0.6667, 0.3333, 0.1795], ["N", 0.8333, 0.6667, 0.1795], ["N", 0.8333, 0.1667, 0.1795], ["Ga", 0.0, 0.5, 0.2211], ["Ga", 0.1667, 0.8333, 0.2211], ["Ga", 0.0, 0.0, 0.2211], ["Ga", 0.1667, 0.3333, 0.2211], ["Ga", 0.3333, 0.6667, 0.2211], ["Ga", 0.3333, 0.1667, 0.2211], ["Ga", 0.5, 0.5, 0.2211], ["Ga", 0.6667, 0.8333, 0.2211], ["Ga", 0.5, 0.0, 0.2211], ["Ga", 0.6667, 0.3333, 0.2211], ["Ga", 0.8333, 0.6667, 0.2211], ["Ga", 0.8333, 0.1667, 0.2211], ["N", 0.1667, 0.6667, 0.2348], ["N", 0.3333, 1.0, 0.2348], ["N", 0.1667, 0.1667, 0.2348], ["N", 0.3333, 0.5, 0.2348], ["N", 0.5, 0.8333, 0.2348], ["N", 0.5, 0.3333, 0.2348], ["N", 0.6667, 0.6667, 0.2348], ["N", 0.8333, 1.0, 0.2348], ["N", 0.6667, 0.1667, 0.2348], ["N", 0.8333, 0.5, 0.2348], ["N", 0.0, 0.8333, 0.2348], ["N", 1.0, 0.3333, 0.2348], ["H", 0.3333, 1.0, 0.2565], ["H", 0.1667, 0.1667, 0.2565], ["H", 0.3333, 0.5, 0.2565], ["H", 0.5, 0.8333, 0.2565], ["H", 0.6667, 0.6667, 0.2565], ["H", 0.6667, 0.1667, 0.2565], ["H", 0.8333, 0.5, 0.2565], ["H", 0.0, 0.8333, 0.2565], ["H", 1.0, 0.3333, 0.2565], ["O", 0.0539, 0.0507, 0.7793], ["O", 0.5115, 0.8601, 0.9133], ["O", 0.0865, 0.8367, 0.7784], ["O", 0.6718, 0.8447, 0.9625], ["Mg", 0.8905, 0.9955, 0.8003], ["Mg", 0.0715, 0.4862, 0.8868], ["O", 0.0889, 0.9951, 0.7226], ["O", 0.6301, 0.2802, 0.9649], ["O", 0.7012, 0.7087, 0.9134], ["O", 0.6549, 0.9973, 0.6756], ["O", 0.644, 0.85, 0.6348], ["Al", 0.5557, 0.6064, 0.7014], ["Al", 0.4595, 0.0091, 0.7584], ["O", 0.3155, 0.1892, 0.9592], ["O", 0.5315, 0.8144, 0.8112], ["Al", 0.7114, 0.3115, 0.7672], ["O", 0.2698, 0.2614, 0.7052], ["Al", 0.8931, 0.7724, 0.8364], ["Mg", 0.3975, 0.6727, 0.8954], ["Mg", 0.3872, 0.5011, 0.7668], ["O", 0.5374, 0.9981, 0.9635], ["O", 0.9179, 0.6306, 0.825], ["O", 0.3961, 0.8007, 0.8643], ["O", 0.8676, 0.933, 0.6831], ["Mg", 0.83, 0.8526, 0.9419], ["Al", 0.6877, 0.5801, 0.9371], ["Mg", 0.1801, 0.0685, 0.875], ["Al", 0.5574, 0.8821, 0.8462], ["O", 0.1212, 0.2719, 0.8102], ["O", 0.8023, 0.087, 0.787], ["O", 0.0632, 0.9165, 0.8402], ["O", 0.7995, 0.3226, 0.6848], ["Al", 0.5496, 0.9005, 0.705], ["Al", 0.2476, 0.8171, 0.8599], ["O", 0.6287, 0.7804, 0.8578], ["O", 0.3974, 0.8164, 0.6834], ["O", 0.2053, 0.8344, 0.6352], ["Mg", 0.3738, 0.2422, 0.6729], ["O", 0.7966, 0.8135, 0.8139], ["Mg", 0.6842, 0.1875, 0.6547], ["Mg", 0.1823, 0.681, 0.6607], ["Al", 0.2267, 0.9672, 0.714], ["O", 0.8259, 0.5501, 0.7204], ["O", 0.1242, 0.3019, 0.9591], ["O", 0.7424, 0.4798, 0.7823], ["O", 0.3224, 0.0396, 0.6832], ["O", 0.5723, 0.5794, 0.7898], ["O", 0.4539, 0.5242, 0.8891], ["O", 0.8032, 0.3212, 0.8033], ["Al", 0.1823, 0.44, 0.8265], ["O", 0.6966, 0.6507, 0.6778], ["Al", 0.6643, 0.1581, 0.9492], ["Al", 0.9882, 0.6621, 0.7049], ["Mg", 0.7116, 0.5922, 0.7526], ["O", 0.0935, 0.6757, 0.8723], ["O", 0.3041, 0.2477, 0.8574], ["Al", 0.6474, 0.1889, 0.8183], ["O", 0.1937, 0.2099, 0.9068], ["O", 0.5257, 0.5123, 0.7328], ["Al", 0.2973, 0.3651, 0.8807], ["O", 0.6151, 0.5606, 0.8406], ["Mg", 0.5021, 0.3138, 0.9427], ["Al", 0.2436, 0.4065, 0.7064], ["Al", 0.8708, 0.7852, 0.6607], ["O", 0.3503, 0.0542, 0.7411], ["O", 0.678, 0.4381, 0.9176], ["Mg", 0.4182, 0.2795, 0.7372], ["Al", 0.3282, 0.9981, 0.6478], ["Al", 0.2115, 0.192, 0.7933], ["O", 0.3623, 0.6772, 0.6362], ["O", 0.3395, 0.8231, 0.7696], ["O", 0.9163, 0.9332, 0.6343], ["O", 0.1401, 0.7846, 0.7255], ["O", 0.3861, 0.5329, 0.6843], ["Al", 0.9908, 0.3409, 0.9481], ["Al", 0.6114, 0.7002, 0.8192], ["Mg", 0.0434, 0.1283, 0.7047], ["Al", 0.1607, 0.1731, 0.9438], ["O", 0.216, 0.5975, 0.9146], ["O", 0.0101, 0.0146, 0.9564], ["Al", 0.6426, 0.6429, 0.8775], ["O", 0.285, 0.0925, 0.8083], ["O", 0.0376, 0.57, 0.7685], ["Al", 0.7669, 0.3522, 0.904], ["Al", 0.5217, 0.8409, 0.9491], ["O", 0.6116, 0.2983, 0.7367], ["Al", 0.7966, 0.8797, 0.7179], ["O", 0.8377, 0.697, 0.8703], ["O", 0.2165, 0.3684, 0.637], ["O", 0.834, 0.1527, 0.6372], ["O", 0.1771, 0.7976, 0.9588], ["O", 0.8436, 0.4236, 0.8715], ["Mg", 0.9517, 0.2783, 0.796], ["Al", 0.1685, 0.9169, 0.811], ["Mg", 0.498, 0.004, 0.8912], ["O", 0.8517, 0.2905, 0.7505], ["Al", 0.5007, 0.857, 0.6514], ["O", 0.6106, 0.7833, 0.7138], ["Mg", 0.0398, 0.4472, 0.7352], ["O", 0.364, 0.6992, 0.9633], ["O", 0.6365, 0.174, 0.9124], ["Al", 0.1561, 0.7437, 0.7605], ["O", 0.5905, 0.0022, 0.7368], ["O", 0.0633, 0.3197, 0.6932], ["O", 0.5369, 0.4921, 0.9592], ["O", 0.8287, 0.6862, 0.9597], ["O", 0.3112, 0.5708, 0.804], ["O", 0.8109, 0.6405, 0.6349], ["Al", 0.3516, 0.7456, 0.8027], ["Al", 0.6142, 0.462, 0.8104], ["Al", 0.6561, 0.4962, 0.6521], ["O", 0.9262, 0.3593, 0.916], ["O", 0.5759, 0.2985, 0.826], ["O", 0.3179, 0.9964, 0.872], ["O", 0.4901, 0.004, 0.6357], ["O", 0.5766, 0.1345, 0.7828], ["O", 0.0615, 0.5553, 0.6958], ["O", 0.3456, 0.3105, 0.7726], ["Al", 0.3652, 0.5193, 0.6469], ["O", 0.0414, 0.4624, 0.8194], ["Al", 0.9776, 0.3988, 0.674], ["O", 0.1961, 0.433, 0.8642], ["Al", 0.7051, 0.3839, 0.7058], ["O", 0.866, 0.0529, 0.7295], ["Mg", 0.4016, 0.1668, 0.8418], ["Al", 0.7968, 0.988, 0.6532], ["Al", 0.7724, 0.1039, 0.7509], ["Al", 0.9176, 0.5949, 0.8627], ["O", 0.0033, 0.7714, 0.6779], ["O", 0.5078, 0.4996, 0.6347], ["Al", 0.1977, 0.6594, 0.9471], ["O", 0.573, 0.3782, 0.6827], ["O", 0.8411, 0.7981, 0.7453], ["O", 0.8325, 0.1987, 0.9626], ["O", 0.055, 0.5062, 0.9644], ["Al", 0.0168, 0.9179, 0.7551], ["O", 0.335, 0.1501, 0.6349], ["O", 0.0305, 0.497, 0.641], ["O", 0.2289, 0.4709, 0.7393], ["O", 0.667, 0.3463, 0.6353], ["O", 0.6036, 0.0612, 0.8457], ["Al", 0.9302, 0.5112, 0.8013], ["O", 0.2508, 0.8164, 0.8212]]}, "structure_after_r2scan": {"lattice_angstrom": [[9.567, 5.524, 0.0], [-9.567, 5.524, 0.0], [0.0, 0.0, 46.977]], "sites_fractional": [["Ga", 0.0001, 0.4949, 0.6017], ["Ga", 0.1666, 0.8293, 0.5966], ["Ga", 0.9884, 0.9895, 0.5985], ["Ga", 0.168, 0.3325, 0.5994], ["Ga", 0.3329, 0.6669, 0.5953], ["Ga", 0.3303, 0.1675, 0.5964], ["Ga", 0.5014, 0.4989, 0.5947], ["Ga", 0.6638, 0.8324, 0.5959], ["Ga", 0.498, 0.0027, 0.5945], ["Ga", 0.6661, 0.3356, 0.5969], ["Ga", 0.8325, 0.6625, 0.5969], ["Ga", 0.8349, 0.165, 0.5977], ["N", 0.1628, 0.6604, 0.5842], ["N", 0.3304, 0.9996, 0.5826], ["N", 0.1582, 0.161, 0.5851], ["N", 0.334, 0.5003, 0.583], ["N", 0.4973, 0.8347, 0.5826], ["N", 0.4978, 0.3315, 0.5824], ["N", 0.6675, 0.6679, 0.5829], ["N", 0.8296, 0.9987, 0.5827], ["N", 0.6681, 0.168, 0.584], ["N", 0.838, 0.4984, 0.584], ["N", 1.0, 0.83, 0.5841], ["N", 0.0013, 0.3325, 0.5852], ["Ga", 0.165, 0.6649, 0.5424], ["Ga", 0.3326, 0.0, 0.5415], ["Ga", 0.1648, 0.166, 0.5429], ["Ga", 0.3329, 0.4995, 0.5418], ["Ga", 0.4998, 0.8334, 0.5413], ["Ga", 0.4998, 0.3328, 0.5414], ["Ga", 0.6672, 0.6672, 0.5416], ["Ga", 0.8333, 0.0005, 0.5418], ["Ga", 0.6677, 0.1675, 0.5421], ["Ga", 0.8351, 0.4999, 0.5426], ["Ga", 1.0, 0.8333, 0.5424], ["Ga", 0.0006, 0.3341, 0.5432], ["N", 0.0, 0.5, 0.5283], ["N", 0.1667, 0.8333, 0.5283], ["N", 0.0, 0.0, 0.5283], ["N", 0.1667, 0.3333, 0.5283], ["N", 0.3333, 0.6667, 0.5283], ["N", 0.3333, 0.1667, 0.5283], ["N", 0.5, 0.5, 0.5283], ["N", 0.6667, 0.8333, 0.5283], ["N", 0.5, 0.0, 0.5283], ["N", 0.6667, 0.3333, 0.5283], ["N", 0.8333, 0.6667, 0.5283], ["N", 0.8333, 0.1667, 0.5283], ["Ga", 0.0, 0.5, 0.4867], ["Ga", 0.1667, 0.8333, 0.4867], ["Ga", 0.0, 0.0, 0.4867], ["Ga", 0.1667, 0.3333, 0.4867], ["Ga", 0.3333, 0.6667, 0.4867], ["Ga", 0.3333, 0.1667, 0.4867], ["Ga", 0.5, 0.5, 0.4867], ["Ga", 0.6667, 0.8333, 0.4867], ["Ga", 0.5, 0.0, 0.4867], ["Ga", 0.6667, 0.3333, 0.4867], ["Ga", 0.8333, 0.6667, 0.4867], ["Ga", 0.8333, 0.1667, 0.4867], ["N", 0.1667, 0.6667, 0.4731], ["N", 0.3333, 1.0, 0.4731], ["N", 0.1667, 0.1667, 0.4731], ["N", 0.3333, 0.5, 0.4731], ["N", 0.5, 0.8333, 0.4731], ["N", 0.5, 0.3333, 0.4731], ["N", 0.6667, 0.6667, 0.4731], ["N", 0.8333, 1.0, 0.4731], ["N", 0.6667, 0.1667, 0.4731], ["N", 0.8333, 0.5, 0.4731], ["N", 0.0, 0.8333, 0.4731], ["N", 1.0, 0.3333, 0.4731], ["Ga", 0.1667, 0.6667, 0.4314], ["Ga", 0.3333, 1.0, 0.4314], ["Ga", 0.1667, 0.1667, 0.4314], ["Ga", 0.3333, 0.5, 0.4314], ["Ga", 0.5, 0.8333, 0.4314], ["Ga", 0.5, 0.3333, 0.4314], ["Ga", 0.6667, 0.6667, 0.4314], ["Ga", 0.8333, 1.0, 0.4314], ["Ga", 0.6667, 0.1667, 0.4314], ["Ga", 0.8333, 0.5, 0.4314], ["Ga", 0.0, 0.8333, 0.4314], ["Ga", 1.0, 0.3333, 0.4314], ["N", 0.0, 0.5, 0.4178], ["N", 0.1667, 0.8333, 0.4178], ["N", 0.0, 0.0, 0.4178], ["N", 0.1667, 0.3333, 0.4178], ["N", 0.3333, 0.6667, 0.4178], ["N", 0.3333, 0.1667, 0.4178], ["N", 0.5, 0.5, 0.4178], ["N", 0.6667, 0.8333, 0.4178], ["N", 0.5, 0.0, 0.4178], ["N", 0.6667, 0.3333, 0.4178], ["N", 0.8333, 0.6667, 0.4178], ["N", 0.8333, 0.1667, 0.4178], ["Ga", 0.0, 0.5, 0.3761], ["Ga", 0.1667, 0.8333, 0.3761], ["Ga", 0.0, 0.0, 0.3761], ["Ga", 0.1667, 0.3333, 0.3761], ["Ga", 0.3333, 0.6667, 0.3761], ["Ga", 0.3333, 0.1667, 0.3761], ["Ga", 0.5, 0.5, 0.3761], ["Ga", 0.6667, 0.8333, 0.3761], ["Ga", 0.5, 0.0, 0.3761], ["Ga", 0.6667, 0.3333, 0.3761], ["Ga", 0.8333, 0.6667, 0.3761], ["Ga", 0.8333, 0.1667, 0.3761], ["N", 0.1667, 0.6667, 0.3625], ["N", 0.3333, 1.0, 0.3625], ["N", 0.1667, 0.1667, 0.3625], ["N", 0.3333, 0.5, 0.3625], ["N", 0.5, 0.8333, 0.3625], ["N", 0.5, 0.3333, 0.3625], ["N", 0.6667, 0.6667, 0.3625], ["N", 0.8333, 1.0, 0.3625], ["N", 0.6667, 0.1667, 0.3625], ["N", 0.8333, 0.5, 0.3625], ["N", 0.0, 0.8333, 0.3625], ["N", 1.0, 0.3333, 0.3625], ["H", 0.3333, 1.0, 0.3408], ["H", 0.1667, 0.1667, 0.3408], ["H", 0.3333, 0.5, 0.3408], ["H", 0.5, 0.8333, 0.3408], ["H", 0.6667, 0.6667, 0.3408], ["H", 0.6667, 0.1667, 0.3408], ["H", 0.8333, 0.5, 0.3408], ["H", 0.0, 0.8333, 0.3408], ["H", 1.0, 0.3333, 0.3408], ["Ga", 0.0059, 0.5058, 0.0024], ["Ga", 0.1689, 0.832, 0.9967], ["Ga", 0.0027, 0.0019, 0.9977], ["Ga", 0.1641, 0.334, 0.9996], ["Ga", 0.338, 0.6702, 0.0023], ["Ga", 0.3324, 0.17, 0.9987], ["Ga", 0.5059, 0.5022, 0.9981], ["Ga", 0.669, 0.8351, 0.0017], ["Ga", 0.5014, 0.0014, 0.0026], ["Ga", 0.664, 0.3307, 0.0022], ["Ga", 0.8349, 0.6702, 0.9984], ["Ga", 0.8334, 0.1681, 0.0021], ["N", 0.1716, 0.671, 0.0151], ["N", 0.3327, 0.0026, 0.0122], ["N", 0.1655, 0.168, 0.013], ["N", 0.3352, 0.4986, 0.012], ["N", 0.5034, 0.8358, 0.0155], ["N", 0.4979, 0.334, 0.014], ["N", 0.6681, 0.6675, 0.0139], ["N", 0.8385, 0.0029, 0.0133], ["N", 0.6683, 0.1665, 0.0158], ["N", 0.8343, 0.5021, 0.0126], ["N", 0.0037, 0.8362, 0.0119], ["N", 0.0008, 0.3348, 0.0146], ["Ga", 0.1677, 0.6684, 0.0557], ["Ga", 0.3321, 0.0001, 0.0544], ["Ga", 0.1662, 0.1664, 0.0547], ["Ga", 0.3339, 0.4992, 0.0546], ["Ga", 0.5007, 0.8337, 0.0562], ["Ga", 0.4987, 0.3333, 0.0551], ["Ga", 0.6667, 0.6661, 0.055], ["Ga", 0.8348, 0.0003, 0.0551], ["Ga", 0.6669, 0.1666, 0.0564], ["Ga", 0.8334, 0.501, 0.0549], ["Ga", 0.0009, 0.8339, 0.054], ["Ga", 0.0005, 0.3335, 0.0558], ["N", 0.0, 0.5, 0.0689], ["N", 0.1667, 0.8333, 0.0689], ["N", 0.0, 0.0, 0.0689], ["N", 0.1667, 0.3333, 0.0689], ["N", 0.3333, 0.6667, 0.0689], ["N", 0.3333, 0.1667, 0.0689], ["N", 0.5, 0.5, 0.0689], ["N", 0.6667, 0.8333, 0.0689], ["N", 0.5, 0.0, 0.0689], ["N", 0.6667, 0.3333, 0.0689], ["N", 0.8333, 0.6667, 0.0689], ["N", 0.8333, 0.1667, 0.0689], ["Ga", 0.0, 0.5, 0.1106], ["Ga", 0.1667, 0.8333, 0.1106], ["Ga", 0.0, 0.0, 0.1106], ["Ga", 0.1667, 0.3333, 0.1106], ["Ga", 0.3333, 0.6667, 0.1106], ["Ga", 0.3333, 0.1667, 0.1106], ["Ga", 0.5, 0.5, 0.1106], ["Ga", 0.6667, 0.8333, 0.1106], ["Ga", 0.5, 0.0, 0.1106], ["Ga", 0.6667, 0.3333, 0.1106], ["Ga", 0.8333, 0.6667, 0.1106], ["Ga", 0.8333, 0.1667, 0.1106], ["N", 0.1667, 0.6667, 0.1242], ["N", 0.3333, 1.0, 0.1242], ["N", 0.1667, 0.1667, 0.1242], ["N", 0.3333, 0.5, 0.1242], ["N", 0.5, 0.8333, 0.1242], ["N", 0.5, 0.3333, 0.1242], ["N", 0.6667, 0.6667, 0.1242], ["N", 0.8333, 1.0, 0.1242], ["N", 0.6667, 0.1667, 0.1242], ["N", 0.8333, 0.5, 0.1242], ["N", 0.0, 0.8333, 0.1242], ["N", 1.0, 0.3333, 0.1242], ["Ga", 0.1667, 0.6667, 0.1659], ["Ga", 0.3333, 1.0, 0.1659], ["Ga", 0.1667, 0.1667, 0.1659], ["Ga", 0.3333, 0.5, 0.1659], ["Ga", 0.5, 0.8333, 0.1659], ["Ga", 0.5, 0.3333, 0.1659], ["Ga", 0.6667, 0.6667, 0.1659], ["Ga", 0.8333, 1.0, 0.1659], ["Ga", 0.6667, 0.1667, 0.1659], ["Ga", 0.8333, 0.5, 0.1659], ["Ga", 0.0, 0.8333, 0.1659], ["Ga", 1.0, 0.3333, 0.1659], ["N", 0.0, 0.5, 0.1795], ["N", 0.1667, 0.8333, 0.1795], ["N", 0.0, 0.0, 0.1795], ["N", 0.1667, 0.3333, 0.1795], ["N", 0.3333, 0.6667, 0.1795], ["N", 0.3333, 0.1667, 0.1795], ["N", 0.5, 0.5, 0.1795], ["N", 0.6667, 0.8333, 0.1795], ["N", 0.5, 0.0, 0.1795], ["N", 0.6667, 0.3333, 0.1795], ["N", 0.8333, 0.6667, 0.1795], ["N", 0.8333, 0.1667, 0.1795], ["Ga", 0.0, 0.5, 0.2211], ["Ga", 0.1667, 0.8333, 0.2211], ["Ga", 0.0, 0.0, 0.2211], ["Ga", 0.1667, 0.3333, 0.2211], ["Ga", 0.3333, 0.6667, 0.2211], ["Ga", 0.3333, 0.1667, 0.2211], ["Ga", 0.5, 0.5, 0.2211], ["Ga", 0.6667, 0.8333, 0.2211], ["Ga", 0.5, 0.0, 0.2211], ["Ga", 0.6667, 0.3333, 0.2211], ["Ga", 0.8333, 0.6667, 0.2211], ["Ga", 0.8333, 0.1667, 0.2211], ["N", 0.1667, 0.6667, 0.2348], ["N", 0.3333, 1.0, 0.2348], ["N", 0.1667, 0.1667, 0.2348], ["N", 0.3333, 0.5, 0.2348], ["N", 0.5, 0.8333, 0.2348], ["N", 0.5, 0.3333, 0.2348], ["N", 0.6667, 0.6667, 0.2348], ["N", 0.8333, 1.0, 0.2348], ["N", 0.6667, 0.1667, 0.2348], ["N", 0.8333, 0.5, 0.2348], ["N", 0.0, 0.8333, 0.2348], ["N", 1.0, 0.3333, 0.2348], ["H", 0.3333, 1.0, 0.2565], ["H", 0.1667, 0.1667, 0.2565], ["H", 0.3333, 0.5, 0.2565], ["H", 0.5, 0.8333, 0.2565], ["H", 0.6667, 0.6667, 0.2565], ["H", 0.6667, 0.1667, 0.2565], ["H", 0.8333, 0.5, 0.2565], ["H", 0.0, 0.8333, 0.2565], ["H", 1.0, 0.3333, 0.2565], ["O", 0.0351, 0.0503, 0.7797], ["O", 0.5053, 0.8629, 0.9135], ["O", 0.081, 0.8412, 0.7789], ["O", 0.6673, 0.8456, 0.9627], ["Mg", 0.8319, 0.9447, 0.7851], ["Mg", 0.0656, 0.4933, 0.8864], ["O", 0.0757, 0.9932, 0.722], ["O", 0.6244, 0.2793, 0.965], ["O", 0.6971, 0.7117, 0.9138], ["O", 0.6462, 0.9952, 0.6755], ["O", 0.6384, 0.8496, 0.6347], ["Al", 0.5479, 0.6089, 0.7017], ["Al", 0.4488, 0.0135, 0.7583], ["O", 0.3116, 0.191, 0.9594], ["O", 0.5242, 0.8171, 0.8115], ["Al", 0.6996, 0.3159, 0.7672], ["O", 0.261, 0.2622, 0.705], ["Al", 0.8856, 0.779, 0.8361], ["Mg", 0.3907, 0.6762, 0.8949], ["Mg", 0.373, 0.5012, 0.7676], ["O", 0.5348, 0.9993, 0.9636], ["O", 0.9088, 0.6327, 0.8248], ["O", 0.3895, 0.8082, 0.8643], ["O", 0.8574, 0.93, 0.6832], ["Mg", 0.8269, 0.8544, 0.9421], ["Al", 0.6828, 0.5824, 0.9372], ["Mg", 0.1717, 0.0721, 0.8752], ["Al", 0.5518, 0.887, 0.8464], ["O", 0.1181, 0.2788, 0.8119], ["O", 0.7882, 0.0864, 0.7845], ["O", 0.058, 0.9152, 0.8415], ["O", 0.7917, 0.3265, 0.685], ["Al", 0.5394, 0.9009, 0.705], ["Al", 0.2396, 0.8232, 0.8602], ["O", 0.6156, 0.78, 0.8586], ["O", 0.3885, 0.8145, 0.683], ["O", 0.2005, 0.8325, 0.6353], ["Mg", 0.3658, 0.2409, 0.6729], ["O", 0.7823, 0.813, 0.8143], ["Mg", 0.6782, 0.1876, 0.6552], ["Mg", 0.1775, 0.681, 0.6615], ["Al", 0.2159, 0.967, 0.7139], ["O", 0.8163, 0.5563, 0.721], ["O", 0.1203, 0.3036, 0.9595], ["O", 0.7288, 0.4798, 0.7829], ["O", 0.3133, 0.0376, 0.6833], ["O", 0.5603, 0.5807, 0.7905], ["O", 0.4481, 0.5269, 0.8906], ["O", 0.7949, 0.3194, 0.8026], ["Al", 0.1767, 0.4457, 0.8274], ["O", 0.687, 0.6499, 0.6778], ["Al", 0.6606, 0.1593, 0.9491], ["Al", 0.9794, 0.6629, 0.7054], ["Mg", 0.6965, 0.5948, 0.7544], ["O", 0.0857, 0.681, 0.8723], ["O", 0.2973, 0.2527, 0.8584], ["Al", 0.6363, 0.1914, 0.8179], ["O", 0.1855, 0.2126, 0.9074], ["O", 0.5161, 0.5164, 0.7332], ["Al", 0.2915, 0.3696, 0.8817], ["O", 0.6, 0.5588, 0.8414], ["Mg", 0.498, 0.3149, 0.9427], ["Al", 0.2363, 0.4088, 0.7064], ["Al", 0.8616, 0.7832, 0.6611], ["O", 0.3361, 0.0552, 0.7412], ["O", 0.6728, 0.44, 0.9179], ["Mg", 0.405, 0.2806, 0.7379], ["Al", 0.3223, 0.9961, 0.6481], ["Al", 0.1936, 0.1913, 0.7939], ["O", 0.3584, 0.6753, 0.636], ["O", 0.3327, 0.828, 0.7697], ["O", 0.9099, 0.9319, 0.6345], ["O", 0.1284, 0.7857, 0.7264], ["O", 0.3793, 0.5337, 0.6842], ["Al", 0.9881, 0.3438, 0.9478], ["Al", 0.5982, 0.6988, 0.8207], ["Mg", 0.0368, 0.1331, 0.7046], ["Al", 0.1562, 0.1747, 0.9442], ["O", 0.2102, 0.6036, 0.9144], ["O", 0.0069, 0.0159, 0.957], ["Al", 0.6344, 0.6445, 0.8781], ["O", 0.2718, 0.0962, 0.8088], ["O", 0.032, 0.5727, 0.7702], ["Al", 0.7624, 0.3553, 0.9041], ["Al", 0.5176, 0.8419, 0.949], ["O", 0.5974, 0.3023, 0.737], ["Al", 0.7895, 0.8865, 0.7182], ["O", 0.8267, 0.6996, 0.8697], ["O", 0.2125, 0.3654, 0.6369], ["O", 0.8263, 0.1507, 0.6373], ["O", 0.1738, 0.8005, 0.9592], ["O", 0.8367, 0.4293, 0.8717], ["Mg", 0.9338, 0.2564, 0.8031], ["Al", 0.1603, 0.9205, 0.8118], ["Mg", 0.4891, 0.0066, 0.8916], ["O", 0.8338, 0.2989, 0.7477], ["Al", 0.4946, 0.8552, 0.6513], ["O", 0.6038, 0.7864, 0.7142], ["Mg", 0.0317, 0.4495, 0.7373], ["O", 0.3599, 0.7006, 0.9633], ["O", 0.6327, 0.1765, 0.9125], ["Al", 0.1484, 0.7457, 0.7615], ["O", 0.5784, 0.0073, 0.7358], ["O", 0.0575, 0.322, 0.6926], ["O", 0.5338, 0.4925, 0.9597], ["O", 0.8244, 0.6877, 0.9599], ["O", 0.2995, 0.5764, 0.8042], ["O", 0.8035, 0.6387, 0.6352], ["Al", 0.3454, 0.7522, 0.803], ["Al", 0.6061, 0.4655, 0.8112], ["Al", 0.6488, 0.4946, 0.6525], ["O", 0.9219, 0.362, 0.9158], ["O", 0.5674, 0.3014, 0.8262], ["O", 0.312, 0.002, 0.8723], ["O", 0.4835, 0.0017, 0.6356], ["O", 0.5635, 0.1385, 0.7827], ["O", 0.0532, 0.5571, 0.6965], ["O", 0.3253, 0.3082, 0.7721], ["Al", 0.3595, 0.5173, 0.6469], ["O", 0.0274, 0.4569, 0.8226], ["Al", 0.9703, 0.4017, 0.6747], ["O", 0.195, 0.4424, 0.8651], ["Al", 0.697, 0.3868, 0.7067], ["O", 0.8556, 0.0604, 0.7284], ["Mg", 0.3919, 0.1722, 0.8418], ["Al", 0.7898, 0.9869, 0.6533], ["Al", 0.7627, 0.1165, 0.7489], ["Al", 0.9097, 0.6004, 0.8626], ["O", 0.9955, 0.7709, 0.678], ["O", 0.5021, 0.4984, 0.6346], ["Al", 0.1939, 0.6627, 0.9472], ["O", 0.5655, 0.3773, 0.6828], ["O", 0.8301, 0.8164, 0.7494], ["O", 0.8296, 0.2014, 0.9625], ["O", 0.0516, 0.5082, 0.9643], ["Al", 0.0185, 0.9248, 0.7555], ["O", 0.3294, 0.1475, 0.6349], ["O", 0.0266, 0.4973, 0.6414], ["O", 0.2211, 0.4745, 0.7389], ["O", 0.6601, 0.345, 0.6353], ["O", 0.6012, 0.0662, 0.8452], ["Al", 0.9247, 0.5089, 0.8027], ["O", 0.2455, 0.8226, 0.8215]]}, "definitions": "The barrier for holes is the channel's valence edge less the insulator's, and that for electrons is the insulator's conduction edge less the channel's. By our own rule, the glass's valence edge passes over one filled level for every 20 anions, which in oxides usually puts it 0.2 to 0.7 eV under the highest, and with nitrogen can put it further. Its conduction edge passes over up to as many empty levels that are spread over fewer than ten atoms.", "run_times": ["r²SCAN and HSE06 on the channel's crystal (4 atoms): 11 s on 16 vCPUs (Intel Xeon).", "melt, quench and vibrations of the glass with PET-MAD, 6 runs (127 atoms): 1,155 to 2,069 s each on 4 vCPUs (AMD EPYC, Intel Xeon).", "r²SCAN relaxation of the glass in the DFT code, 6 runs (127 atoms): 81 to 301 s each on 16 vCPUs (AMD EPYC, Intel Xeon).", "levels of the glass in the DFT code, once with HSE06 and twice with dielectric-dependent PBE0, 6 runs (127 atoms): 262 to 543 s each on 16 vCPUs (Intel Xeon).", "melt and quench of the insulator on the channel with PET-MAD, 10 runs (311 atoms): 880 to 2,045 s each on 16 vCPUs (AMD EPYC, Intel Xeon).", "r²SCAN relaxation of the stack in the DFT code, 10 runs (401 atoms): 300 to 602 s each on 16 vCPUs (AMD EPYC, Intel Xeon)."]}